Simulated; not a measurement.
{"formula": "NaRu(PO4)2", "space_group": "R-3", "property": "magnetic ground state among collinear orders", "method": {"name": "r²SCAN", "program": "dft", "known_error": "On insulators without a U in our tests, it told rightly whether a magnet has a net moment or is an antiferromagnet in 124 of 135, missed measured ordered moments by 0.4 μB on average, and gave an order to 9 of 22 that really have none. Its competing phases and elements may have used any of our builds. Put on one zero, their energies agreed within 0.13 meV per atom in nine of ten, but about one magnetic run in fifty ended in another state."}, "notes": ["The moments are spins alone, and a site's is that within a sphere whose radius is about 0.4 of its atom's shortest bond. That holds only a third to three quarters of a 4d or 5d ion's spin.", "A label such as O2 counts that element's sites, in the structure's order."], "caution": "Some of these results are doubtful; see the notes after them.", "values": {"magnetic_order": "antiferromagnetic", "kind_of_order_is_decided_in_this_method": true, "net_moment_μB_per_formula_unit": 0.0, "site_moments_μB": {"Ru": [1.5, -1.5], "O2": [0.09, -0.09]}, "list_of_orders": [{"order": "the ground state's order (spins opposed in 2/3 of the Ru–Ru pairs at 4.72 Å and 1/3 at 8.30 Å)", "energy_meV_per_magnetic_atom": -18.4}, {"order": "spins opposed in 2/3 of the Ru–Ru pairs at 4.72 Å and 2/3 at 8.30 Å", "energy_meV_per_magnetic_atom": -18.4}, {"order": "parallel spins", "energy_meV_per_magnetic_atom": 0}, {"order": "spins opposed in none of the Ru–Ru pairs at 4.72 Å and all at 8.30 Å", "energy_meV_per_magnetic_atom": 0.0}]}, "structure": {"cell": {"a": 4.735, "c": 23.452}, "sites": [["Na", "3a", 0, 0, 0], ["Ru", "3b", 0, 0, 0.5], ["P", "6c", 0, 0, 0.2397], ["O", "6c", 0, 0, 0.3029], ["O", "18f", 0.015, 0.374, 0.8818]], "relaxed_in": "r²SCAN", "starting_structure": "a calculated one, made by putting other elements into a structure from the Materials Project or the Crystallography Open Database and relaxing it with the learned potential PET-OMat"}, "ground_state": {"method": "r²SCAN", "program": "dft", "energy_above_hull_meV_per_atom": 53}, "notes_on_the_results": {"notes": ["By their coarse meshes of k-points, the list's energies can be several meV off.", "Spins are opposed in 2/3 of the Ru–Ru pairs at 4.74 Å. The spins form alternating (101) layers, 4.0 Å apart.", "This is the lowest state found from five collinear starts. The list's distances and energies, per Ru, are from rougher runs with fewer k-points, on the structure relaxed from parallel spins. With the two compared states relaxed and with the full k-points, this state lies 19.8 meV per Ru below parallel spins. The list leaves out the state without moments, which lies at +765.", "By our own fit to the orders' energies, the Ru–Ru pairs at 4.72 Å favour opposed spins, yet this order has 1/3 of them parallel. So a non-collinear order, which this search leaves out, is likely to be lower.", "Without a U, the gap in r²SCAN of a compound with moments on an open d shell can be several times too narrow.", "The ground state leaves out spin–orbit coupling, which is strong on Ru, and can change or remove the moments, and with them the order and any gap."]}}